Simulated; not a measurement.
{"formula": "Rb2KSnF6", "space_group": "R-3m", "property": "Bader charges", "method": {"name": "r²SCAN, with Bader's analysis of the density", "program": "our DFT code", "known_error": "In our tests on over 100 crystals, our DFT code's and VASP's mean charges of an element differed by 0.01 e in the median, and by about 0.3 e at most, in perchlorates, where our DFT code's match a calculation with all the electrons."}, "notes": ["Sites are numbered by element in the order of the structure's list, and are given only where an element's atoms differ by 0.05 e or more.", "A Bader charge is not an oxidation state: in a salt it's usually smaller, and in an alloy it also counts how the atoms share the space.", "Our own script averages the atoms' charges, and gives any maximum of the density on a bond between two like atoms of a non-metal or metalloid to those atoms.", "The values leave out spin–orbit coupling.", "The remaining notes are on the crystal's structure and ground state.", "The gap of a halide in r²SCAN is typically 25 to 35% too narrow, by our tests."], "values": {"mean_charges_e": {"Rb": 0.91, "K": 0.89, "Sn": 2.22, "F": -0.82}, "charges_of_unlike_sites_e": {"Sn1": 2.83, "Sn2": 1.61, "F1": -0.78, "F2": -0.86}, "mean_basin_volumes_Å3": {"Rb": 28.8, "K": 18.7, "Sn": 13.7, "F": 18.4}}, "structure": {"cell": {"a": 6.553, "c": 34.026}, "sites": [["Rb", "6c", 0, 0, 0.1451], ["Rb", "6c", 0, 0, 0.2653], ["K", "6c", 0, 0, 0.4046], ["Sn", "3a", 0, 0, 0], ["Sn", "3b", 0, 0, 0.5], ["F", "18h", 0.1414, 0.8586, 0.0336], ["F", "18h", 0.1664, 0.8336, 0.4581]], "relaxed_in": "r²SCAN", "starting_structure": "a calculated one from the Alexandria database"}, "ground_state": {"method": "r²SCAN", "program": "our DFT code", "energy_above_hull_meV_per_atom": 84, "magnetic_order": "none"}, "notes_on_the_results": {"notes": ["The basins leave out 5% of the cell, where the density is under 0.001 electrons per bohr³."]}, "run_times": {"this_property": ["Our DFT code, r²SCAN single point with Bader charges (20 atoms, 108 k-points): 11 s on 4 vCPUs (AMD EPYC)."]}}